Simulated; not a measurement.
{"formula": "CePd2Si2", "space_group": "I4/mmm", "property": "dilute substitutional solute", "of": {"solute": "P"}, "method": {"name": "r²SCAN supercell, relaxed in a fixed cell and corrected for its strain", "program": "dft", "known_error": "In pure non-magnetic metals, plain r²SCAN missed 22 measured heats of solution by 0.13 eV on average and up to 0.5, 32 changes of volume by 0.6 Å³ and up to 3.8, with transition metals' the worst, and 18 bindings with a vacancy by 0.07 eV and up to 0.2, and all three heats at saturation were 0.3 to 0.7 eV too high; no compound was checked; no magnet was checked in this functional."}, "notes": ["One atom of P took the place of one of Si or Pd or Ce in an antiferromagnetic supercell of 60 atoms that repeats every 9.9 Å, and the atoms were relaxed in the fixed cell. Each of three unlike sites was calculated.", "The remaining notes are on the crystal's structure and ground state.", "r²SCAN leaves the 4f electron of trivalent Ce at the Fermi level, which can make an insulator a metal. A partly filled 4f shell has several states in r²SCAN, and a calculation can end in one that is up to 0.1 eV per atom above the lowest.", "r²SCAN can give a metal moments that are too large, or that the real one lacks, and can choose the wrong order."], "caution": "Some of these results are doubtful; see the notes after them.", "values": {"replaces": "Si", "heat_of_solution_from_its_element_eV": -1.59, "chemical_potential_of_the_replaced_atom_for_that_heat_from_its_element_eV": -1.08, "heat_of_solution_at_saturation_eV": 0.36, "change_of_volume_Å3_per_solute_atom": -1.5}, "structure": {"cell": {"a": 4.232, "c": 9.909}, "sites": [["Ce", "2a", 0, 0, 0], ["Pd", "4d", 0, 0.5, 0.25], ["Si", "4e", 0, 0, 0.3809]], "relaxed_in": "r²SCAN", "starting_structure": "a calculated one from the Materials Project"}, "ground_state": {"method": "r²SCAN", "program": "dft", "energy_above_hull_meV_per_atom": 0, "magnetic_order": "antiferromagnetic"}, "notes_on_the_results": {"notes": ["Those differ slightly, which adds to the error of any difference between the runs, and can by itself fail a check.", "Its heat of solution on Si is −1.59 eV, counted from black P (space group Cmce; measured enthalpies usually start from red P or else from white P, which lies higher), so dissolving it gives off heat. That is for the growth of the host that favours the solute most, with a chemical potential, counted from the element at 0 K, of −1.08 eV for Si, in equilibrium with solid CePd₂Si from the Materials Project. The heat would be 0.30 eV on Pd and 1.85 eV on Ce, in the growth that favours each. So those differences needn't be site preferences. The P prefers the site of Si to that of Pd by 2.31 eV where the host is grown poorest in Si, and the site of Si to that of Pd by 1.07 eV where it is poorest in Pd or Ce. At saturation the heat on Si is 0.36 eV, with chemical potentials, counted from the elements at 0 K, of −0.94 eV for P and −0.06 eV for Si, in equilibrium with solid CeP from the Materials Project and solid Pd₂Si from the Materials Project. The higher the heat at saturation, the less dissolves.", "With the P on Si, relaxing moves the nearest atoms: 1 Si by 0.06 Å outwards; 4 Pd by under 0.01 Å. The P ends 0.13 Å off the site, and as nearest neighbours has 1 Si at 2.29 Å and 4 Pd at 2.55 Å. By the cell's stress and the host's bulk modulus, each atom of P would shrink the crystal by 1.5 Å³, or 8% of a mean atom's volume. The P has next to no moment.", "On Pd the P would change the volume by −0.3 Å³, and has 4 Si at 2.53 Å. On Ce it would change the volume by −2.0 Å³, ends 1.16 Å off the site, and has 2 Si at 2.35 Å and 2 Pd at 2.75 to 2.79 Å.", "No site between the atoms was calculated. Each cell was relaxed again after the P had been pushed 0.3 Å off its place, so that no symmetry could hold it. That lowered the cell's energy by 1.55 eV for the lone P on Ce, and the results above are for that form. A lower form may still have been missed. Zero-point motion and the entropy of vibrations are left out.", "The remaining notes are on the crystal's structure and ground state.", "Learned potentials relaxed some other structures of this formula and put them higher, and DFT didn't calculate them, so one may still be lower."]}, "run_times": {"this_property": ["Choice of a supercell: 2 s on 16 vCPUs (AMD EPYC).", "r²SCAN single point, 6 runs (spin-polarised): from 19 s (10 atoms, 864 k-points) to 26 min (60 atoms, 144 k-points) on 16 vCPUs, summing to 61 min.", "r²SCAN relaxation in a fixed cell (60 atoms, 3×3×3 k-mesh, spin-polarised, 4 steps): 35 min on 16 vCPUs (Intel Xeon).", "r²SCAN single point (60 atoms, 144 k-points, spin-polarised): 36 min on 16 vCPUs (AMD EPYC).", "r²SCAN relaxation in a fixed cell, 9 runs (60 atoms, 3×3×3 k-mesh, spin-polarised): from 75 s (4 steps) to 12 min (8 steps) on 16 vCPUs, summing to 42 min.", "Together these used 46 vCPU-hours.", "Its runs, timed or not, include those on the perfect crystal, but not any shared ones behind its elements' energies and its competing phases."]}}